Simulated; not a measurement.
{"formula": "Sc2Co4Ga3", "space_group": "Cmce", "property": "orbital make-up of the electronic states", "method": {"name": "r²SCAN, with Löwdin's projections of the states", "program": "our DFT code", "known_error": "In our tests on 61 crystals, our DFT code and VASP agreed within 0.05 eV on a centre and 1 point on a share nine times in ten, but another choice of orbitals often changes a share by 10 to 60% of itself, and typically moves a centre by 0.1 eV, or by 0.3 for an early metal's d and 0.7 for a metal's p."}, "notes": ["Our DFT code projects the states on free atoms' orbitals, made orthogonal by Löwdin's method, and our own script averages over energy, so counts and shares are approximate.", "A shell's centre is the mean energy of the middle 80% of its filled states, over all its element's atoms, and its marks are the means around their 10% and 90% points. Its count includes its share of the bonds, so a formally empty shell has one too.", "Energies are from the Fermi level, and states are counted down to −12 eV, or −17 for Sc 3d, Ga 4s and Ga 4p. A shell may have gaps between its marks, so its centre is a mean and needn't be a level. Weight in a distant band can pull a mark far out, and the centre too.", "Densities of states are of both spins, and are converged to about 5%, except beside narrow peaks and in dips. Those at the Fermi level are averaged over about 0.1 eV, so beside a steep edge they take in its tail.", "The rest of the states lies in shells that aren't named, such as most elements' outer s, or in no orbital, as between the atoms. Most metals' empty p shells aren't projected on, so their neighbours' counts and shares take in part of that weight.", "The d shell of Sc is wide enough to take in part of the neighbours' states, so its weight in the filled states and at the Fermi level can be too high.", "The remaining notes are on the crystal's structure and ground state.", "r²SCAN puts the magnetic metals Cr, Fe and Co too low in energy beside many of their compounds, so one that has been made can seem unstable, most of all where that element is among its competing phases.", "r²SCAN can give a metal moments that are too large, or that the real one lacks, and can choose the wrong order."], "caution": "The crystal's structure or ground state is in some doubt; see the notes after the results.", "structure": {"cell": {"a": 5.118, "b": 14.743, "c": 6.872}, "sites": [["Sc", "8f", 0, 0.0984, 0.4079], ["Co", "8e", 0.25, 0.4209, 0.25], ["Co", "8f", 0, 0.167, -0.0036], ["Ga", "4a", 0, 0, 0], ["Ga", "8e", 0.25, 0.2534, 0.25]], "relaxed_in": "r²SCAN", "starting_structure": "a calculated one from the Alexandria database"}, "values": {"filled_shells": {"Sc 3d": {"electrons_per_atom": 1.9, "centre_eV": -2.03, "lower_mark_eV": -5.4, "upper_mark_eV": -0.4}, "Co 3d": {"electrons_per_atom": 7.9, "centre_eV": -2.17, "lower_mark_eV": -3.7, "upper_mark_eV": -0.7}, "Ga 4s": {"electrons_per_atom": 1.2, "centre_eV": -7.19, "lower_mark_eV": -9.6, "upper_mark_eV": -3.1}, "Ga 4p": {"electrons_per_atom": 2.6, "centre_eV": -3.33, "lower_mark_eV": -6.9, "upper_mark_eV": -0.8}}, "states_at_the_fermi_level_per_eV_per_atom": 0.48, "mean_states_per_eV_per_atom_in_ranges_from_the_fermi_level": {"−1.5 to 0 eV": 0.93, "−0.3 to 0 eV": 0.54, "0 to 0.3 eV": 0.46, "0 to 1.5 eV": 0.75}, "shares_at_the_fermi_level_percent": {"Co 3d": 48, "Sc 3d": 21, "Ga 4p": 19, "Ga 4s": 2, "the rest": 10}, "states_at_the_fermi_level_per_eV_per_atom_of_its_element": {"Sc 3d": 0.44, "Co 3d": 0.52, "Ga 4s": 0.028, "Ga 4p": 0.28}}, "ground_state": {"method": "r²SCAN", "program": "our DFT code", "energy_above_hull_meV_per_atom": 80, "magnetic_order": "antiferromagnetic", "kind_of_order_is_decided_in_this_method": false}, "notes_on_the_results": {"notes": ["Within 1.5 eV of the Fermi level the density of states, per eV and atom and averaged over about 0.1 eV, is highest (1.36) at the lower end of that range. Within 1.5 eV of the Fermi level it is lowest (0.42) at +0.10 eV.", "The remaining notes are on the crystal's structure and ground state.", "The magnetic order is undecided, since the lowest states are too close to rank with confidence.", "In its magnetic order, a distortion strains the crystal by up to 0.3%, which is averaged out in the structure that is given."]}, "run_times": {"this_property": ["Our DFT code, r²SCAN single point with density of states (36 atoms, 8×8×8 k-mesh, 14×14×14 k-mesh for the density of states, spin-polarised): 21 min on 32 vCPUs (Intel Xeon)."]}}